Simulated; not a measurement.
{"formula": "K2NdIO6", "space_group": "Fm-3m", "property": "effective masses", "method": {"name": "r²SCAN without spin–orbit coupling or phonons, as the bare bands' conductivity masses, averaged over each edge's carriers at 300 K", "program": "Our DFT code and BoltzTraP2 26.3.1", "known_error": "We have no test with 4f electrons in the core, and in our tests against HSE06 with spin–orbit coupling, r²SCAN's mean masses were 8% off for the electrons of 12 semiconductors and 13% off for the holes of nine, which were mostly too light."}, "notes": ["The distance to the next band is the least at one k-point, among the states within 0.1 eV of the edge.", "Real 4f levels, which are left out, can lie within the gap, and then take the place of a band edge.", "The remaining notes are on the crystal's structure and ground state.", "Nd is calculated as trivalent, with its 4f electrons held in the core, so their moment and levels are left out. Its PAW file is pslibrary's, regenerated with an added f projector that was set by agreement with VASP.", "The gap in r²SCAN is usually too narrow, but the 4f levels that are left out, above all Pr's and Tb's, can really lie inside a wide gap, and make the real one narrower still.", "The ground state's values with spin–orbit coupling are our DFT code's without it, plus the changes that VASP finds in r²SCAN, since our DFT code can't add it with our PAW files that hold 4f electrons in the core."], "structure": {"cell": {"a": 8.413}, "sites": [["K", "8c", 0.25, 0.25, 0.25], ["Nd", "4a", 0, 0, 0], ["I", "4b", 0.5, 0.5, 0.5], ["O", "24e", 0.2765, 0, 0]], "relaxed_in": "r²SCAN", "starting_structure": "a calculated one from the Alexandria database"}, "values": {"electron_mass_mₑ": 0.48, "electron_density_of_states_mass_mₑ": 0.98, "effective_density_of_conduction_states_at_300_K_per_cm3": 2.4e+19, "conduction_bottom_at": "X", "distance_to_the_next_conduction_band_eV": 2.88, "hole_mass_mₑ": 2.9, "hole_density_of_states_mass_mₑ": 11, "effective_density_of_valence_states_at_300_K_per_cm3": 8.6e+20, "valence_top_at": "Γ", "distance_to_the_next_valence_band_eV": 0.0}, "ground_state": {"method": "r²SCAN", "program": "our DFT code", "energy_above_hull_meV_per_atom": 0, "magnetic_order_without_4f_moments": "none"}, "notes_on_the_results": {"notes": ["Three bands meet at the valence top, to within 5 meV."]}, "run_times": {"this_property": ["Our DFT code, r²SCAN single point with band energies, 3 runs (10 atoms, 4×4×4 k-mesh): from 5 s (bands at 20 k-points) to 11 s (bands at 116 k-points) on 4 vCPUs (Intel Xeon), summing to 21 s.", "Our DFT code, r²SCAN single point with band energies, 3 runs (10 atoms, 4×4×4 k-mesh): from 8 s to 9 s (both of those: bands at 320 k-points) on 16 vCPUs (Intel Xeon), summing to 26 s.", "BoltzTraP2, band interpolation and Boltzmann transport (10 atoms, 4 bands, 320 irreducible k-points): 12 s on 4 vCPUs (AMD EPYC).", "Together these used 9.1 vCPU-minutes."]}}